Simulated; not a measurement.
{"material": "ZnO with Na on 4.17% of the cation sites and In on 4.17% of the cation sites, stress-free", "series": ["ZnO with 2 Na on cation sites and 2 X on cation sites, in a cell of 48 formula units, stress-free: the element X changes", "ZnO with n Na on cation sites and n In on cation sites, in a cell of 48 formula units, stress-free: the number n changes"], "method": "Plane-wave PAW DFT in our DFT code, with static nuclei, in a neutral periodic cell of 48 formula units, Zn44Na2In2O48. Structures were searched with the learned potential PET-MAD, which also proposed the steps, and relaxed on r²SCAN+rVV10's forces at the k-point (¼, ¼, ¼). Values in r²SCAN, PBEsol and LDA are each relaxed again in that functional, on its own lattice, and HSE06's are single points on the r²SCAN+rVV10 structures. Energies, gaps and charges are taken on four k-points that include Γ, after a search for lower electronic states, which also tries spin in the main method, and in the others if the gap is narrow. A gap is between the last filled and the first empty level there, a defect's included. The smooth cutoff is centred at 570 eV, or 510 eV in HSE06. The cell's size and c/a are free, and it keeps its hexagonal shape. The cations are in one fixed quasi-random arrangement. Coordinations are Hoppe's effective ones, with their weighted bond lengths. The dopants' and vacancies' sites aren't searched again in the reversed state, so it can differ in energy. Uniform reversal is a climbing elastic band on which the columns of atoms along c are held in step. The atoms are otherwise free. A barrier is its top over the starting state. That top wasn't tested for a second unstable direction, so a lower way may lie beside it. The polarisation is half the charge that a reversal moves along c, by Berry phases. Those phases, and the images' and the reversed state's energies, are at (¼, ¼, ¼). The steepest slope is the field along c at which the band's own path would run downhill throughout. Nothing is relaxed in a field, so it only estimates the intrinsic coercive field. Real films switch by nuclei and moving walls, at lower fields. The free path holds no atoms, and its barrier depends on the cell's size. It was searched with PET-MAD, on which its way between the saddles rests. The other methods have only the saddle that is highest in the main one.", "known_errors": ["The checks against measurements give mean differences, for r²SCAN+rVV10 unless another method is named. Our marks were set beforehand. A value's is in brackets, and changes between compositions or stresses have to be within 50% of their size, with 80% going the right way.", "The polarisation, against the remanent one of AlScN, AlBN, AlYN, AlGdN, GaScN and ZnMgO films: 7% off on 15 values (mark 10%); the changes are 37% off; 6 of 6 go the right way. This met our marks.", "The steepest slope of a uniform reversal's energy against its polarisation, in stress-free cells, against alloy films' coercive fields: 4.0 times as large on 9 values (mark 50%). This missed our marks. In clamped AlScN it's 6 times. Films switch by nuclei and moving walls.", "That slope's relative changes, against those of coercive fields: the changes are 39% off; 12 of 14 go the right way. This met our marks.", "Barriers have no measured values. Other dopants weren't checked, nor the effects of vacancies.", "VASP's r²SCAN+rVV10 differs by 1% on 6 barriers (of 228 meV per formula unit on average).", "In undoped crystals, on 24 barriers (of 409 meV per formula unit on average), the differences from the RPA are 3% for r²SCAN+rVV10, 4% for r²SCAN, 8% for PBEsol, 4% for LDA and 2% for HSE06.", "The free path is searched twice, the second time harder, and the lower sound one is kept. ", "Our DFT code warns that the Berry phases' mesh is coarse, but 2×2×4 k-points changed 7 polarisations by 0.2% at most.", "Another quasi-random arrangement of the dopants changed 12 uniform barriers by 4% on average, and 19 meV per formula unit at most."], "starting_state": {"r²SCAN+rVV10": {"a_A": 3.254, "c_A": 5.216, "c_over_a": 1.603, "mean_u": 0.3815, "least_and_most_buckling_of_a_column_A": [0.49, 0.66], "volume_per_cation_site_A3": 23.91, "by_element": {"Zn": {"coordination": 4.0, "bond_A": 1.968, "bader_charge_e": 1.29}, "Na": {"coordination": 4.0, "bond_A": 2.196, "bader_charge_e": 0.85}, "In": {"coordination": 4.0, "bond_A": 2.06, "bader_charge_e": 1.84}, "O": {"coordination": 3.9, "bond_A": 1.975, "bader_charge_e": -1.29}}}, "gap_eV": {"r²SCAN+rVV10": 1.09, "HSE06": 2.39}}, "uniform_reversal": {"by the layered hexagonal structure": {"motion": "Each buckled layer flattens, and buckles the other way.", "barrier_meV_per_formula_unit": {"r²SCAN+rVV10": 84.4, "r²SCAN": 95.9, "PBEsol": 100.4, "LDA": 100.3, "HSE06": 109.3}, "polarisation_uC_per_cm2": {"r²SCAN+rVV10": 82.9, "r²SCAN": 82.3, "PBEsol": 83.2, "LDA": 85.6}, "steepest_slope_as_a_field_there_and_back_MV_per_cm": {"r²SCAN+rVV10": [14.1, 13.7], "r²SCAN": [15.4, 15.0], "PBEsol": [15.9, 15.4], "LDA": [16.3, 15.8]}, "reversed_state's_energy_meV_per_formula_unit": {"r²SCAN+rVV10": 3.3, "r²SCAN": 3.2, "PBEsol": 3.1, "LDA": 3.3}, "r²SCAN+rVV10": {"anions'_mean_travel_against_the_cations_A": 1.237, "effective_charge_of_an_anion_over_that_travel_e": -2.0, "images": {"charge_switched_uC_per_cm2": [0.0, 6.2, 14.1, 24.1, 37.7, 55.7, 82.7, 108.6, 127.9, 141.2, 151.2, 159.4, 165.7], "energy_meV_per_formula_unit": [0.0, 5.7, 20.8, 41.6, 64.1, 80.2, 84.9, 81.5, 65.2, 43.5, 23.3, 8.7, 3.3], "largest_force_left_eV_per_A": 0.03}}, "top": {"r²SCAN+rVV10": {"a_A": 3.441, "c_A": 4.455, "c_over_a": 1.295, "mean_u": 0.5, "least_and_most_buckling_of_a_column_A": [-0.01, 0.0], "volume_per_cation_site_A3": 22.84, "by_element": {"Zn": {"coordination": 4.4, "bond_A": 2.025, "bader_charge_e": 1.31}, "Na": {"coordination": 4.8, "bond_A": 2.22, "bader_charge_e": 0.85}, "In": {"coordination": 4.9, "bond_A": 2.107, "bader_charge_e": 1.88}, "O": {"coordination": 4.4, "bond_A": 2.034, "bader_charge_e": -1.31}}}, "gap_eV": {"r²SCAN+rVV10": 1.22, "HSE06": 2.47}}}}, "lowest_free_path_found": {"search": "PET-MAD relaxed 10 paths, towards 1 reversed state. The one that was kept, by its r²SCAN+rVV10 top, began as the route by the layered hexagonal structure, taken by single columns. It has 18 high summits in PET-MAD, of which r²SCAN+rVV10 refined 1.", "barrier_meV_per_formula_unit": {"r²SCAN+rVV10": 58.5, "r²SCAN": 54.3, "PBEsol": 52.5, "LDA": 58.6, "HSE06": 49.5}, "r²SCAN+rVV10": {"barrier_eV_per_cell": 2.81, "barrier_over_the_lowest_uniform_one": 0.69, "columns_at_the_top": {"under a fifth of the way": 14, "on their way": 1, "over four fifths of the way": 9}}, "top": {"r²SCAN+rVV10": {"a_A": 3.278, "c_A": 5.224, "c_over_a": 1.594, "mean_u": 0.4822, "least_and_most_buckling_of_a_column_A": [-0.65, 0.65], "volume_per_cation_site_A3": 24.31, "by_element": {"Zn": {"coordination": 3.9, "bond_A": 1.966, "bader_charge_e": 1.29}, "Na": {"coordination": 3.9, "bond_A": 2.222, "bader_charge_e": 0.86}, "In": {"coordination": 4.0, "bond_A": 2.057, "bader_charge_e": 1.85}, "O": {"coordination": 3.9, "bond_A": 1.974, "bader_charge_e": -1.29}}}, "gap_eV": {"r²SCAN+rVV10": 1.1, "HSE06": 2.41}}}, "changes": {"from": "ZnO, stress-free", "the barrier to uniform reversal by the layered hexagonal structure, in meV per formula unit": {"r²SCAN+rVV10": -23.2, "r²SCAN": -22.9, "PBEsol": -21.3, "LDA": -24.1, "HSE06": -21.9, "methods_agree_on_the_sign": "yes"}, "the barrier on the lowest free path found, in meV per formula unit": {"r²SCAN+rVV10": -8.4, "r²SCAN": -7.6, "PBEsol": -7.3, "LDA": -8.6, "HSE06": -6.2, "methods_agree_on_the_sign": "yes"}, "the polarisation that reverses by the layered hexagonal structure, in μC/cm²": {"r²SCAN+rVV10": -2.5, "r²SCAN": -2.6, "PBEsol": -2.4, "LDA": -2.7, "methods_agree_on_the_sign": "yes"}}, "r²SCAN+rVV10_structure_at_the_top_by_the_layered_hexagonal_structure": {"cell_A": [[10.322, 0.0, 0.0], [0.0, 11.919, 0.0], [0.0, 0.0, 8.909]], "fractional_positions": {"Zn": "0.0027 0.0005 0.9707; 0.1681 0.2478 0.9712; 0.0004 0.1667 0.2183; 0.1625 0.4148 0.2126; 0.9983 0.0015 0.4701; 0.1623 0.2488 0.4695; 0.9999 0.1668 0.7225; 0.1601 0.4137 0.7279; 0.9980 0.5000 0.9707; 0.1644 0.7530 0.9702; 0.0034 0.6656 0.2193; 0.1678 0.9186 0.2270; 0.9940 0.4998 0.4701; 0.1617 0.7505 0.4705; 0.0011 0.6650 0.7217; 0.1664 0.9184 0.7138; 0.3321 0.0011 0.9705; 0.4991 0.2470 0.9623; 0.3337 0.1671 0.2263; 0.5027 0.4099 0.2144; 0.5042 0.2472 0.4782; 0.3315 0.1635 0.7143; 0.3349 0.4986 0.9659; 0.4967 0.7548 0.9638; 0.3293 0.6686 0.2128; 0.4971 0.9223 0.2271; 0.4999 0.7527 0.4778; 0.3294 0.6720 0.7275; 0.4988 0.9213 0.7143; 0.6658 0.9990 0.9708; 0.8331 0.2476 0.9712; 0.6661 0.1652 0.2184; 0.8350 0.4120 0.2186; 0.6704 0.0000 0.4703; 0.8331 0.2475 0.4697; 0.6693 0.1624 0.7225; 0.8368 0.4134 0.7223; 0.6667 0.4962 0.9566; 0.8384 0.7538 0.9640; 0.8357 0.9217 0.2191; 0.6718 0.4972 0.4845; 0.8386 0.7540 0.4771; 0.6693 0.6712 0.7218; 0.8358 0.9199 0.7218", "Na": "0.3323 0.0027 0.4701; 0.5025 0.4136 0.7245", "In": "0.3329 0.4978 0.4740; 0.6675 0.6667 0.2196", "O": "0.0009 0.0021 0.2176; 0.1645 0.2506 0.2174; 0.9987 0.1663 0.4715; 0.1561 0.4151 0.4670; 0.0002 0.0015 0.7230; 0.1652 0.2503 0.7230; 0.9998 0.1673 0.9691; 0.1674 0.4182 0.9730; 0.9980 0.5006 0.2179; 0.1656 0.7498 0.2182; 0.9983 0.6638 0.4712; 0.1515 0.9102 0.4691; 0.9990 0.4999 0.7226; 0.1639 0.7512 0.7224; 0.9993 0.6661 0.9694; 0.1650 0.9158 0.9718; 0.3323 0.0011 0.2107; 0.5016 0.2465 0.2184; 0.3320 0.1852 0.4685; 0.5090 0.4152 0.4611; 0.3313 0.9982 0.7309; 0.5017 0.2331 0.7223; 0.3322 0.1684 0.9724; 0.4992 0.4175 0.9801; 0.3320 0.5004 0.2269; 0.4933 0.7531 0.2184; 0.3329 0.6733 0.4688; 0.5145 0.9114 0.4717; 0.3173 0.5073 0.7143; 0.5007 0.7488 0.7224; 0.3329 0.6653 0.9711; 0.5009 0.9168 0.9694; 0.6674 0.9985 0.2176; 0.8340 0.2478 0.2207; 0.6693 0.1647 0.4679; 0.8338 0.4135 0.4686; 0.6694 0.9973 0.7234; 0.8332 0.2492 0.7200; 0.6684 0.1656 0.9728; 0.8336 0.4145 0.9720; 0.6696 0.4942 0.2192; 0.8413 0.7541 0.2211; 0.6688 0.6663 0.4649; 0.8346 0.9170 0.4693; 0.6832 0.5098 0.7219; 0.8353 0.7523 0.7195; 0.6678 0.6684 0.9755; 0.8347 0.9171 0.9714"}}, "run_times": ["one route's r²SCAN+rVV10 relaxations and elastic bands in our DFT code, with starts and steps from PET-MAD (96 atoms): 737 s on 8 vCPUs (AMD EPYC 9755).", "a search for paths with PET-MAD, and its r²SCAN+rVV10 saddles in our DFT code, 2 runs (96 atoms): 1,908 to 5,999 s each on 16 vCPUs (AMD EPYC 9755, Intel Xeon 6975P-C).", "r²SCAN+rVV10 single points in our DFT code, with a search for lower electronic states and Bader charges (96 atoms): 639 s on 8 vCPUs (AMD EPYC 9755).", "the phases, bands and saddle relaxed again in r²SCAN, in our DFT code, with steps from PET-MAD (96 atoms): 453 s on 8 vCPUs (AMD EPYC 9755).", "r²SCAN single points in our DFT code, with a search for lower electronic states (96 atoms): 167 s on 8 vCPUs (AMD EPYC 9755).", "the phases, bands and saddle relaxed again in PBEsol, in our DFT code, with steps from PET-MAD (96 atoms): 360 s on 8 vCPUs (AMD EPYC 9755).", "PBEsol single points in our DFT code, with a search for lower electronic states (96 atoms): 559 s on 8 vCPUs (AMD EPYC 9755).", "the phases, bands and saddle relaxed again in LDA, in our DFT code, with steps from PET-MAD (96 atoms): 351 s on 8 vCPUs (AMD EPYC 9755).", "LDA single points in our DFT code, with a search for lower electronic states (96 atoms): 361 s on 8 vCPUs (AMD EPYC 9755).", "HSE06 single points in our DFT code, with a search for lower electronic states (96 atoms): 60 s on one H100.", "r²SCAN+rVV10 single points in our DFT code, with a search for lower electronic states and Berry phases (96 atoms): 243 s on 8 vCPUs (AMD EPYC 9755).", "r²SCAN single points in our DFT code, with a search for lower electronic states and Berry phases (96 atoms): 192 s on 8 vCPUs (AMD EPYC 9755).", "PBEsol single points in our DFT code, with a search for lower electronic states and Berry phases (96 atoms): 189 s on 8 vCPUs (AMD EPYC 9755).", "LDA single points in our DFT code, with a search for lower electronic states and Berry phases (96 atoms): 131 s on 8 vCPUs (AMD EPYC 9755)."]}